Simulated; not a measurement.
{"formula": "Li4SrP2", "space_group": "R-3m", "property": "point defect", "of": {"defect": "La on Sr's site"}, "method": {"name": "r²SCAN supercell at one k-point, searched from several starting structures in PBEsol, corrected for its size, and set against HSE06's band edges", "program": "VASP 6.6.1, with our DFT code for the band edges and the permittivity, and pydefect 0.10.1 for the correction"}, "notes": ["Charges from +1 to −1 were calculated, in a supercell of 49 atoms whose images lie 10.2 Å apart. There, at one mean-value k-point, away from Γ, VASP relaxed ten defect structures with PBEsol, and then, with r²SCAN, the best at each charge that the defect held. A relaxation stops, often at its first step in the second functional, once it is predicted to gain under 4 meV more in the first or 8 meV in the second, and that gain is counted. One that runs out of steps may have up to 50 meV left. The size correction (after Kumagai and Oba) uses a static permittivity of 13.2 to 17.6 by axis.", "Aligned by the mean electrostatic potential, HSE06's valence-band top lies 0.31 eV below r²SCAN's, and its conduction-band bottom 0.04 eV below r²SCAN's, whose gap is 1.38 eV with the supercell's settings. Unless it is said below, a deep level stays put while those edges move, so its depth changes by that edge's shift.", "Only the nearest neighbours are listed, so longer bonds may be left out.", "The remaining notes are on the crystal's structure and ground state.", "The gap in r²SCAN is typically 20 to 30% too narrow, by our tests."], "caution": "Some of these results are doubtful; see the notes after them.", "structure": {"cell": {"a": 4.284, "c": 23.526}, "sites": [["Li", "6c", 0, 0, 0.1377], ["Li", "6c", 0, 0, 0.4298], ["Sr", "3a", 0, 0, 0], ["P", "6c", 0, 0, 0.2458]], "relaxed_in": "r²SCAN", "starting_structure": "a calculated one from the Materials Project"}, "values": {"host_band_gap_eV": 1.65, "stable_charges": [1, 0], "transition_levels": [{"charges": "+1/0", "above_valence_band_eV": 1.62, "below_conduction_band_eV": 0.03, "kind": "shallow donor"}], "formation_energy_with_fermi_level_at_valence_band_top_eV": {"+1": -1.17, "0": 0.46}, "formation_energy_with_fermi_level_in_mid_gap_eV": -0.34, "growth_for_these_energies": {"favours_the_defect": "most", "chemical_potentials_from_elements_at_0_K_eV": {"La": -0.37, "Sr": -0.18}, "in_equilibrium_with": ["elemental Li", "solid Li₃LaP₂ from the Materials Project"]}}, "ground_state": {"method": "r²SCAN", "program": "our DFT code", "energy_above_hull_meV_per_atom": 0, "magnetic_order": "none"}, "notes_on_the_results": {"notes": ["The level (+1/0) is shallow: no deeper state of its electron was found by a search that began in PBEsol, and a hydrogen-like model with a calculated band mass of 0.45 free-electron masses binds it by roughly 0.029 eV.", "At a charge of +1, it has 6 P at 3.13 Å and 8 Li at 3.22 to 3.38 Å, where Sr had 6 P at 3.22 Å and 8 Li at 3.24 to 3.36 Å.", "Where La has a partly filled d or f shell, its levels are less sure, since r²SCAN misplaces such a shell. At a charge of −1 the extra electrons spread widely from each of the search's usual starting structures that settled in PBEsol, whose conduction band lies too low. So four distorted starting structures were relaxed again at a k-point where that band lies 0.58 eV higher. None gave a settled structure with those electrons localised in the gap. A DX centre isn't ruled out.", "With the Fermi level less than 1.17 eV above the valence-band top its energy is below zero, so it would form until it had pushed the Fermi level back."], "on_the_method": {"known_error": "Twenty donors' levels were 0.15 eV from measured ones on average, but the seven deeper than 0.1 eV were 0.4 off and the worst 1.4; formation energies were 0.5 eV off for Schottky and Frenkel pairs, nearly all in halides, and a like calculation of neutral oxygen vacancies was 0.8 eV off."}}, "run_times": {"this_property": ["Our DFT code, r²SCAN single point (7 atoms, 81 k-points): 5 s on 4 vCPUs (AMD EPYC).", "Our DFT code, HSE06 single point with band energies (7 atoms, 196 k-points, bands at 1 k-point): 28 s on 16 vCPUs (Intel Xeon).", "Our DFT code, r²SCAN single point with band energies (7 atoms, 196 k-points, bands at 4 k-points): 3 s on 4 vCPUs (AMD EPYC).", "Our DFT code, r²SCAN DFPT Γ-point phonons, permittivity and Born charges with their ground state (7 atoms, 196 k-points, further k-points of its own for the field's response): 18 s on 16 vCPUs (AMD EPYC).", "pydefect, finite-size charge corrections, 9 runs: 2 to 4 s each on 4 vCPUs (Intel Xeon), summing to 22 s.", "Its runs, timed or not, include those on the perfect crystal, and any on an element, but not those behind its hull of competing phases."]}}